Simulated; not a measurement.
{"material": "amorphous Al₀.₉Ho₀.₁O₁.₅ on Si", "family": "amorphous insulators on silicon, germanium and other cubic channels", "design": {"channel": "Si", "host": "Al", "guest": "Ho", "share": 0.1, "nitrogen": 0}, "what": "one periodic stack of amorphous Al₀.₉Ho₀.₁O₁.₅ and Si(001), with two interfaces", "formula": "Al47Ho5O94Si88", "method": "A stack is periodic, with two abrupt interfaces on Si(001), and has no native oxide, interlayer, hydrogen or fixed charge. The insulator has just enough extra anions to take the electrons of the faces' cut bonds. The insulator was melted and quenched between the faces by the learned potential PET-MAD, with every mass set to 25 u, under restraints that keep the channel whole, its back bonds free of anions, the anions apart and the film unpolarised. Then r²SCAN relaxed it for up to about eight steps at one k-point, with the channel's inner planes held, and lined up the two sides by the potentials at their atoms. The insulator's edges are medians over 6 cells of the glass alone, which PET-MAD quenched and r²SCAN relaxed. They are from PBE0 with 1/ε∞ of exact exchange, in one snapshot of PET-MAD's zero-point and 300 K vibrations. The channel's edges are HSE06's at r²SCAN's lattice, with the valence edge raised as spin–orbit coupling raises r²SCAN's. The code is our DFT code, but for the channel's lattice and spin–orbit shift and the glass's ε∞, which are VASP's.", "check_against_measurements": {"summary": "This method failed its check, against internal photoemission from one group on 12 channels and photoemission from seven groups on silicon. Between channels, a change in the insulator's conduction edge over the channel's valence edge was 0.68 eV off (root mean square), where 0.5 was allowed and predicting no change gives 0.70. A change of insulator was 0.69 eV off for electrons, against 0.64, and 0.87 for holes, against 0.92. Without silica, both were about twice as far off as predicting no change. Against internal photoemission, the conduction edges of insulators other than silica lay 0.5 eV too low on silicon, on average, and 0.5 eV too high on germanium. Barriers for holes were 0.7 eV too high on average, and Al₂O₃'s and HfO₂'s on silicon 0.9 to 2.3 eV too high. Nine of the alloy channels weren't compared, SiGe among them. The channel's gap, which the barrier for electrons subtracts, is unchecked, as are the density, the permittivity and the bonds.", "properties": {}}, "known_limit": "Where our DFT code holds a lanthanide's 4f shell in the core, it uses pslibrary's PAW files with an added f projector. That projector was set by agreement with VASP, so a repeat in VASP isn't wholly independent.", "caveats": ["The potential feels no long-range field, and it sets where the ions near the interface end up, and so the interface's dipole. Melting eight pairs again in r²SCAN moved their mean barriers by up to 0.7 eV, and the standard errors leave that out.", "A stack has a gap if r²SCAN gives it over 0.3 eV at its one k-point. The others are averaged in, and the mean is unsound if they are the majority.", "The learned potential treated Ho as Y. DFT has Ho with its 4f shell in the core, so the edges leave out any 4f levels.", "By our own rule, a cell is partly crystallised if its cations' strongest Bragg peak is over half a perfect crystal's. Glassy ones have 0.15 to 0.4 of it, and some lie between.", "The hybrid's gaps of these glasses can miss those of real films by about 2 eV either way. Silica's is 9.9 eV against a measured 8.9 (Afanas'ev and Stesmans, 2000)."], "why_null": "On silicon, melts by this potential put the conduction edges of Al₂O₃, AlN and ZrO₂ 0.9 to 1.7 eV below those from internal photoemission, so such melts' barriers are left null where the cations are mostly Al or mostly Zr.", "against_photoemission": "This very pair wasn't compared. In the check's Al₂O₃ on Si, the insulator's conduction edge over the channel's valence edge is 1.37 eV below the median of 4 series of measurements (whose values span 0.6 eV), and the barrier for holes is 1.87 eV above the median of 6 series of measurements (whose values span 1.0 eV). This design may miss by another amount.", "this_stack": {"electron_barrier_ev": null, "hole_barrier_ev": null, "r2scan_gap_at_one_k_point_ev": 1.29}, "mean_of_all_stacks": {"electron_barrier_ev": null, "hole_barrier_ev": null, "percent_with_a_gap": 80.0}, "partly_crystallised": false, "strongest_bragg_peak_of_the_cations": 0.18, "mean_atom_of_the_channel_faces": {"bonds_to_insulator_anions": 2.0, "bonds_to_insulator_cations": 0.0, "bonds_along_the_face": 0.0, "share_with_under_four_bonds": 0.0}, "largest_force_left_ev_angstrom": 0.092, "quench_ps": 13.8, "structure_from_learned_potential": {"lattice_angstrom": [[10.88, 0.0, 0.0], [0.0, 10.88, 0.0], [0.0, 0.0, 31.013]], "sites_fractional": [["Si", 0.9887, 0.9924, 0.4354], ["Si", 0.2579, 0.2777, 0.439], ["Si", 0.9593, 0.4913, 0.4349], ["Si", 0.2587, 0.766, 0.4436], ["Si", 0.4712, 0.9674, 0.4435], ["Si", 0.7696, 0.2727, 0.4347], ["Si", 0.4763, 0.4815, 0.4347], ["Si", 0.7764, 0.7856, 0.446], ["Si", 0.1145, 0.382, 0.396], ["Si", 0.3689, 0.1216, 0.3998], ["Si", 0.1266, 0.8738, 0.3953], ["Si", 0.3704, 0.6323, 0.3965], ["Si", 0.6223, 0.3756, 0.3927], ["Si", 0.8778, 0.1305, 0.3926], ["Si", 0.6213, 0.8736, 0.3994], ["Si", 0.8599, 0.6365, 0.3944], ["Si", 0.0021, 0.2528, 0.3498], ["Si", 0.2499, 0.0007, 0.3519], ["Si", 0.0, 0.7498, 0.3514], ["Si", 0.2475, 0.5034, 0.3521], ["Si", 0.4964, 0.2434, 0.3522], ["Si", 0.746, 0.0001, 0.3525], ["Si", 0.5018, 0.7499, 0.3523], ["Si", 0.7463, 0.5023, 0.3501], ["Si", 0.125, 0.125, 0.307], ["Si", 0.375, 0.375, 0.307], ["Si", 0.125, 0.625, 0.307], ["Si", 0.375, 0.875, 0.307], ["Si", 0.625, 0.125, 0.307], ["Si", 0.875, 0.375, 0.307], ["Si", 0.625, 0.625, 0.307], ["Si", 0.875, 0.875, 0.307], ["Si", 0.0, 0.0, 0.2631], ["Si", 0.25, 0.25, 0.2631], ["Si", 0.0, 0.5, 0.2631], ["Si", 0.25, 0.75, 0.2631], ["Si", 0.5, 0.0, 0.2631], ["Si", 0.75, 0.25, 0.2631], ["Si", 0.5, 0.5, 0.2631], ["Si", 0.75, 0.75, 0.2631], ["Si", 0.125, 0.375, 0.2193], ["Si", 0.375, 0.125, 0.2193], ["Si", 0.125, 0.875, 0.2193], ["Si", 0.375, 0.625, 0.2193], ["Si", 0.625, 0.375, 0.2193], ["Si", 0.875, 0.125, 0.2193], ["Si", 0.625, 0.875, 0.2193], ["Si", 0.875, 0.625, 0.2193], ["Si", 0.0, 0.25, 0.1754], ["Si", 0.25, 0.0, 0.1754], ["Si", 0.0, 0.75, 0.1754], ["Si", 0.25, 0.5, 0.1754], ["Si", 0.5, 0.25, 0.1754], ["Si", 0.75, 0.0, 0.1754], ["Si", 0.5, 0.75, 0.1754], ["Si", 0.75, 0.5, 0.1754], ["Si", 0.125, 0.125, 0.1316], ["Si", 0.375, 0.375, 0.1316], ["Si", 0.125, 0.625, 0.1316], ["Si", 0.375, 0.875, 0.1316], ["Si", 0.625, 0.125, 0.1316], ["Si", 0.875, 0.375, 0.1316], ["Si", 0.625, 0.625, 0.1316], ["Si", 0.875, 0.875, 0.1316], ["Si", 0.9988, 0.9982, 0.0866], ["Si", 0.2485, 0.2564, 0.0872], ["Si", 0.9996, 0.5014, 0.0845], ["Si", 0.2544, 0.7506, 0.0876], ["Si", 0.4951, 0.0019, 0.088], ["Si", 0.7515, 0.2515, 0.0859], ["Si", 0.5023, 0.4962, 0.0863], ["Si", 0.7554, 0.7511, 0.0872], ["Si", 0.1302, 0.3783, 0.0395], ["Si", 0.379, 0.1376, 0.0439], ["Si", 0.1361, 0.8809, 0.0435], ["Si", 0.3783, 0.6243, 0.0434], ["Si", 0.6335, 0.3806, 0.0397], ["Si", 0.871, 0.1202, 0.0416], ["Si", 0.6268, 0.8794, 0.0467], ["Si", 0.8834, 0.6378, 0.0389], ["Si", 0.017, 0.2276, 0.0004], ["Si", 0.2339, 0.0371, 0.0011], ["Si", 0.0368, 0.7465, 0.9953], ["Si", 0.2375, 0.5304, 0.995], ["Si", 0.5176, 0.2403, 0.9971], ["Si", 0.7149, 0.0209, 0.9978], ["Si", 0.5307, 0.7305, 0.0043], ["Si", 0.7399, 0.5312, 0.9952], ["O", 0.3648, 0.3827, 0.4416], ["Al", 0.3233, 0.253, 0.5314], ["Al", 0.6599, 0.4439, 0.6037], ["O", 0.1699, 0.6348, 0.8497], ["Al", 0.1033, 0.5268, 0.6082], ["O", 0.4715, 0.3938, 0.7545], ["O", 0.2705, 0.8068, 0.9064], ["O", 0.067, 0.3981, 0.8153], ["O", 0.6512, 0.4974, 0.8159], ["O", 0.5272, 0.5069, 0.4831], ["O", 0.7964, 0.0428, 0.7322], ["O", 0.5593, 0.2425, 0.6936], ["O", 0.4237, 0.5697, 0.8792], ["Ho", 0.761, 0.2192, 0.6886], ["Al", 0.7424, 0.912, 0.7636], ["O", 0.1832, 0.6066, 0.6946], ["Al", 0.3902, 0.8887, 0.9313], ["O", 0.3563, 0.365, 0.6835], ["Al", 0.449, 0.9147, 0.742], ["Ho", 0.1002, 0.9534, 0.9106], ["O", 0.8836, 0.8906, 0.4484], ["O", 0.7702, 0.6626, 0.762], ["Al", 0.5485, 0.7168, 0.708], ["O", 0.9315, 0.0958, 0.8085], ["O", 0.3856, 0.3884, 0.5585], ["O", 0.2487, 0.1493, 0.5649], ["O", 0.7465, 0.9451, 0.9549], ["O", 0.2639, 0.0931, 0.6566], ["Al", 0.759, 0.6231, 0.8172], ["O", 0.0576, 0.5245, 0.5547], ["Al", 0.7624, 0.5487, 0.7202], ["O", 0.3102, 0.2495, 0.8014], ["O", 0.2168, 0.2575, 0.4893], ["O", 0.2885, 0.9985, 0.9528], ["O", 0.4756, 0.2407, 0.5088], ["O", 0.9388, 0.2645, 0.7374], ["O", 0.9234, 0.6232, 0.8217], ["Al", 0.5328, 0.9152, 0.6469], ["Al", 0.4138, 0.1665, 0.6787], ["Al", 0.9485, 0.6972, 0.7637], ["O", 0.7962, 0.4902, 0.9487], ["Al", 0.58, 0.5484, 0.867], ["O", 0.7441, 0.3252, 0.6264], ["Al", 0.5491, 0.1041, 0.6005], ["O", 0.8587, 0.1254, 0.6279], ["Ho", 0.7054, 0.8996, 0.8914], ["Al", 0.0512, 0.8215, 0.5994], ["O", 0.718, 0.3932, 0.7318], ["O", 0.6553, 0.0136, 0.6331], ["O", 0.1295, 0.6312, 0.9838], ["O", 0.3415, 0.7854, 0.8266], ["O", 0.657, 0.3937, 0.5492], ["Al", 0.4017, 0.4094, 0.9181], ["Al", 0.9964, 0.6095, 0.6797], ["Al", 0.8402, 0.83, 0.541], ["O", 0.9027, 0.9718, 0.8783], ["O", 0.5267, 0.454, 0.6355], ["O", 0.3023, 0.5002, 0.9493], ["O", 0.058, 0.6777, 0.6258], ["O", 0.4923, 0.923, 0.8868], ["O", 0.6159, 0.1305, 0.9831], ["Al", 0.8922, 0.3879, 0.9227], ["Al", 0.0406, 0.5378, 0.8458], ["O", 0.1802, 0.8677, 0.6856], ["O", 0.606, 0.8452, 0.7391], ["O", 0.891, 0.8517, 0.7829], ["Al", 0.2283, 0.741, 0.719], ["Al", 0.2159, 0.0225, 0.7058], ["O", 0.0422, 0.1784, 0.8796], ["O", 0.8611, 0.3849, 0.4558], ["O", 0.364, 0.8678, 0.4578], ["O", 0.2465, 0.4609, 0.6225], ["Al", 0.323, 0.323, 0.7489], ["O", 0.8762, 0.9854, 0.5559], ["O", 0.567, 0.4016, 0.8919], ["O", 0.6288, 0.6299, 0.9839], ["O", 0.5915, 0.7634, 0.6539], ["O", 0.1549, 0.9386, 0.5861], ["O", 0.9529, 0.5325, 0.7369], ["O", 0.0398, 0.4596, 0.6563], ["Ho", 0.8599, 0.4542, 0.532], ["Al", 0.0176, 0.893, 0.6897], ["Al", 0.0718, 0.6486, 0.5163], ["O", 0.7633, 0.7575, 0.4978], ["Al", 0.5223, 0.4106, 0.6963], ["O", 0.5034, 0.1798, 0.8616], ["O", 0.046, 0.0505, 0.4784], ["Al", 0.3206, 0.0923, 0.784], ["O", 0.1148, 0.1187, 0.9819], ["Ho", 0.0454, 0.1033, 0.5422], ["O", 0.2832, 0.9544, 0.7549], ["Al", 0.882, 0.1456, 0.8663], ["O", 0.655, 0.2446, 0.8075], ["O", 0.2749, 0.3222, 0.8846], ["O", 0.1761, 0.3836, 0.7341], ["O", 0.0243, 0.4478, 0.8932], ["O", 0.3956, 0.7605, 0.7225], ["Al", 0.6203, 0.3763, 0.7783], ["O", 0.953, 0.2858, 0.9588], ["O", 0.9646, 0.7544, 0.7091], ["O", 0.9096, 0.2696, 0.5513], ["O", 0.4805, 0.8014, 0.9625], ["O", 0.9534, 0.9017, 0.6381], ["Al", 0.3094, 0.6787, 0.8758], ["O", 0.4636, 0.9955, 0.6911], ["Al", 0.6096, 0.0926, 0.8245], ["O", 0.7451, 0.5733, 0.59], ["O", 0.4486, 0.2957, 0.9555], ["O", 0.9934, 0.7675, 0.5464], ["Al", 0.2772, 0.0326, 0.6035], ["O", 0.5424, 0.0085, 0.4871], ["Al", 0.8198, 0.9728, 0.6127], ["O", 0.9755, 0.5638, 0.4814], ["Al", 0.9522, 0.9412, 0.8251], ["O", 0.4468, 0.2159, 0.6206], ["Al", 0.604, 0.1423, 0.5067], ["O", 0.7186, 0.2076, 0.4773], ["O", 0.2923, 0.0538, 0.843], ["Al", 0.9365, 0.1108, 0.7523], ["O", 0.4386, 0.9769, 0.6029], ["O", 0.1281, 0.7285, 0.7665], ["Al", 0.026, 0.391, 0.7571], ["Al", 0.3882, 0.3799, 0.6173], ["O", 0.8166, 0.6138, 0.6706], ["O", 0.4726, 0.0126, 0.7932], ["Al", 0.1807, 0.772, 0.8162], ["O", 0.5912, 0.5659, 0.7087], ["O", 0.7135, 0.1107, 0.8725], ["Al", 0.7345, 0.6914, 0.6281], ["O", 0.658, 0.1431, 0.5615], ["O", 0.1925, 0.7045, 0.4855], ["Al", 0.7958, 0.2181, 0.5871], ["Al", 0.3495, 0.2074, 0.8551], ["Al", 0.4001, 0.9302, 0.8416], ["O", 0.8153, 0.3051, 0.8809], ["O", 0.0965, 0.8881, 0.8395], ["Al", 0.5163, 0.3976, 0.5231], ["O", 0.7694, 0.8169, 0.5942], ["O", 0.6799, 0.6825, 0.8629], ["O", 0.0141, 0.8252, 0.9518], ["O", 0.3205, 0.1631, 0.7296], ["Al", 0.2009, 0.4504, 0.6803], ["Al", 0.6508, 0.2696, 0.8723], ["O", 0.0505, 0.0315, 0.7204], ["O", 0.6882, 0.951, 0.815], ["Al", 0.1101, 0.3198, 0.8699]]}, "structure_after_r2scan": {"lattice_angstrom": [[10.88, 0.0, 0.0], [0.0, 10.88, 0.0], [0.0, 0.0, 31.013]], "sites_fractional": [["Si", 0.9879, 0.9893, 0.4356], ["Si", 0.2587, 0.2756, 0.4396], ["Si", 0.9595, 0.4879, 0.4346], ["Si", 0.2591, 0.7628, 0.4437], ["Si", 0.4708, 0.9634, 0.4436], ["Si", 0.7685, 0.2696, 0.4344], ["Si", 0.4769, 0.4781, 0.4358], ["Si", 0.7765, 0.7831, 0.4456], ["Si", 0.1155, 0.3794, 0.3965], ["Si", 0.3687, 0.1199, 0.4006], ["Si", 0.1263, 0.8715, 0.396], ["Si", 0.3717, 0.6295, 0.3973], ["Si", 0.6214, 0.3741, 0.393], ["Si", 0.878, 0.1284, 0.3929], ["Si", 0.6211, 0.8717, 0.3995], ["Si", 0.8608, 0.6346, 0.3947], ["Si", 0.0014, 0.2517, 0.3498], ["Si", 0.2495, 0.9993, 0.3521], ["Si", 0.9999, 0.7491, 0.3513], ["Si", 0.248, 0.5023, 0.3522], ["Si", 0.4953, 0.2422, 0.3522], ["Si", 0.7457, 0.9988, 0.3524], ["Si", 0.5012, 0.7485, 0.3522], ["Si", 0.7459, 0.5011, 0.3501], ["Si", 0.125, 0.125, 0.307], ["Si", 0.375, 0.375, 0.307], ["Si", 0.125, 0.625, 0.307], ["Si", 0.375, 0.875, 0.307], ["Si", 0.625, 0.125, 0.307], ["Si", 0.875, 0.375, 0.307], ["Si", 0.625, 0.625, 0.307], ["Si", 0.875, 0.875, 0.307], ["Si", 0.0, 0.0, 0.2631], ["Si", 0.25, 0.25, 0.2631], ["Si", 0.0, 0.5, 0.2631], ["Si", 0.25, 0.75, 0.2631], ["Si", 0.5, 0.0, 0.2631], ["Si", 0.75, 0.25, 0.2631], ["Si", 0.5, 0.5, 0.2631], ["Si", 0.75, 0.75, 0.2631], ["Si", 0.125, 0.375, 0.2193], ["Si", 0.375, 0.125, 0.2193], ["Si", 0.125, 0.875, 0.2193], ["Si", 0.375, 0.625, 0.2193], ["Si", 0.625, 0.375, 0.2193], ["Si", 0.875, 0.125, 0.2193], ["Si", 0.625, 0.875, 0.2193], ["Si", 0.875, 0.625, 0.2193], ["Si", 0.0, 0.25, 0.1754], ["Si", 0.25, 0.0, 0.1754], ["Si", 0.0, 0.75, 0.1754], ["Si", 0.25, 0.5, 0.1754], ["Si", 0.5, 0.25, 0.1754], ["Si", 0.75, 0.0, 0.1754], ["Si", 0.5, 0.75, 0.1754], ["Si", 0.75, 0.5, 0.1754], ["Si", 0.125, 0.125, 0.1316], ["Si", 0.375, 0.375, 0.1316], ["Si", 0.125, 0.625, 0.1316], ["Si", 0.375, 0.875, 0.1316], ["Si", 0.625, 0.125, 0.1316], ["Si", 0.875, 0.375, 0.1316], ["Si", 0.625, 0.625, 0.1316], ["Si", 0.875, 0.875, 0.1316], ["Si", 0.9994, 0.997, 0.0869], ["Si", 0.2493, 0.2546, 0.0873], ["Si", 0.0006, 0.5004, 0.0848], ["Si", 0.255, 0.7491, 0.0877], ["Si", 0.4968, 0.9999, 0.0883], ["Si", 0.7519, 0.2498, 0.0863], ["Si", 0.503, 0.4951, 0.0867], ["Si", 0.7566, 0.7495, 0.0874], ["Si", 0.1296, 0.3759, 0.0397], ["Si", 0.3789, 0.1332, 0.0443], ["Si", 0.135, 0.8778, 0.0437], ["Si", 0.3779, 0.6212, 0.0435], ["Si", 0.633, 0.3777, 0.0403], ["Si", 0.8707, 0.1176, 0.0422], ["Si", 0.6271, 0.8762, 0.047], ["Si", 0.8833, 0.6344, 0.0389], ["Si", 0.017, 0.224, 0.0017], ["Si", 0.234, 0.0321, 0.0018], ["Si", 0.0369, 0.7419, 0.9962], ["Si", 0.2374, 0.5257, 0.9957], ["Si", 0.5175, 0.2365, 0.9985], ["Si", 0.7154, 0.018, 0.9988], ["Si", 0.5312, 0.7263, 0.0053], ["Si", 0.7398, 0.5258, 0.996], ["O", 0.3647, 0.381, 0.4449], ["Al", 0.325, 0.2442, 0.5313], ["Al", 0.6638, 0.4332, 0.6037], ["O", 0.1717, 0.622, 0.851], ["Al", 0.1059, 0.5158, 0.6083], ["O", 0.4759, 0.379, 0.7548], ["O", 0.2712, 0.7986, 0.9068], ["O", 0.0681, 0.3864, 0.8157], ["O", 0.6536, 0.486, 0.8161], ["O", 0.5309, 0.5006, 0.4842], ["O", 0.7989, 0.0303, 0.7322], ["O", 0.5633, 0.2291, 0.6937], ["O", 0.4266, 0.5604, 0.8811], ["Ho", 0.764, 0.2074, 0.6884], ["Al", 0.7447, 0.9, 0.764], ["O", 0.1874, 0.5946, 0.6954], ["Al", 0.3901, 0.8824, 0.9317], ["O", 0.3596, 0.3549, 0.6843], ["Al", 0.4524, 0.9026, 0.7418], ["Ho", 0.1017, 0.9417, 0.911], ["O", 0.8827, 0.8893, 0.4505], ["O", 0.7737, 0.6486, 0.7621], ["Al", 0.5503, 0.7043, 0.7081], ["O", 0.9325, 0.0827, 0.809], ["O", 0.3893, 0.3785, 0.5589], ["O", 0.2507, 0.1399, 0.5651], ["O", 0.7469, 0.9443, 0.9552], ["O", 0.2676, 0.0804, 0.6568], ["Al", 0.7607, 0.6126, 0.8174], ["O", 0.0587, 0.515, 0.555], ["Al", 0.7643, 0.5365, 0.72], ["O", 0.3118, 0.2376, 0.801], ["O", 0.2175, 0.2509, 0.4899], ["O", 0.2858, 0.9909, 0.953], ["O", 0.4775, 0.231, 0.5093], ["O", 0.941, 0.2528, 0.7381], ["O", 0.9259, 0.6119, 0.8218], ["Al", 0.5357, 0.903, 0.6463], ["Al", 0.4182, 0.1526, 0.6785], ["Al", 0.951, 0.6844, 0.7639], ["O", 0.7944, 0.4817, 0.9494], ["Al", 0.5824, 0.5366, 0.8673], ["O", 0.7465, 0.3148, 0.6272], ["Al", 0.5508, 0.0921, 0.5997], ["O", 0.8587, 0.115, 0.6286], ["Ho", 0.7067, 0.8913, 0.8929], ["Al", 0.0504, 0.8113, 0.5995], ["O", 0.721, 0.3808, 0.7315], ["O", 0.6572, 0.0012, 0.6321], ["O", 0.1305, 0.6275, 0.9845], ["O", 0.3424, 0.7725, 0.8279], ["O", 0.6608, 0.383, 0.5495], ["Al", 0.4008, 0.402, 0.9187], ["Al", 0.9996, 0.5983, 0.68], ["Al", 0.8421, 0.8218, 0.5401], ["O", 0.9029, 0.9599, 0.8789], ["O", 0.5301, 0.442, 0.6357], ["O", 0.2996, 0.4938, 0.9493], ["O", 0.0613, 0.6673, 0.6262], ["O", 0.4934, 0.914, 0.887], ["O", 0.6166, 0.1275, 0.9844], ["Al", 0.89, 0.3782, 0.9234], ["Al", 0.0417, 0.5255, 0.8464], ["O", 0.1819, 0.8558, 0.6863], ["O", 0.6081, 0.8318, 0.7399], ["O", 0.8929, 0.8386, 0.7835], ["Al", 0.2302, 0.7297, 0.7196], ["Al", 0.2182, 0.0106, 0.7057], ["O", 0.0434, 0.165, 0.8802], ["O", 0.8607, 0.3815, 0.456], ["O", 0.3629, 0.8654, 0.4587], ["O", 0.2494, 0.4489, 0.6228], ["Al", 0.3267, 0.311, 0.7483], ["O", 0.8815, 0.976, 0.5566], ["O", 0.5665, 0.3891, 0.8911], ["O", 0.6292, 0.6254, 0.9848], ["O", 0.5947, 0.752, 0.6541], ["O", 0.1552, 0.9282, 0.5871], ["O", 0.9571, 0.5207, 0.7371], ["O", 0.0434, 0.4494, 0.6566], ["Ho", 0.8634, 0.4432, 0.5308], ["Al", 0.0196, 0.8818, 0.6902], ["Al", 0.0738, 0.6399, 0.5163], ["O", 0.7623, 0.7512, 0.4976], ["Al", 0.5266, 0.3974, 0.6963], ["O", 0.5045, 0.1671, 0.8614], ["O", 0.0465, 0.0452, 0.4791], ["Al", 0.3233, 0.0807, 0.7839], ["O", 0.1165, 0.1165, 0.9841], ["Ho", 0.0481, 0.0959, 0.5421], ["O", 0.2866, 0.9434, 0.7546], ["Al", 0.8835, 0.1335, 0.867], ["O", 0.658, 0.2321, 0.8079], ["O", 0.2754, 0.3115, 0.8846], ["O", 0.1787, 0.3704, 0.7341], ["O", 0.023, 0.4352, 0.8935], ["O", 0.3972, 0.7487, 0.7229], ["Al", 0.6246, 0.3638, 0.7785], ["O", 0.9522, 0.2773, 0.9593], ["O", 0.9689, 0.7423, 0.7096], ["O", 0.9134, 0.2612, 0.5523], ["O", 0.4812, 0.7975, 0.9633], ["O", 0.9542, 0.891, 0.639], ["Al", 0.31, 0.6672, 0.8777], ["O", 0.4686, 0.9828, 0.691], ["Al", 0.612, 0.08, 0.8249], ["O", 0.7506, 0.5615, 0.5902], ["O", 0.4491, 0.2909, 0.9565], ["O", 0.9939, 0.7569, 0.5468], ["Al", 0.2784, 0.0218, 0.6032], ["O", 0.545, 0.0002, 0.4874], ["Al", 0.8223, 0.9626, 0.6125], ["O", 0.9768, 0.556, 0.482], ["Al", 0.9527, 0.9281, 0.8259], ["O", 0.4497, 0.2042, 0.621], ["Al", 0.6068, 0.1343, 0.5063], ["O", 0.7193, 0.2054, 0.4777], ["O", 0.2944, 0.0423, 0.8425], ["Al", 0.938, 0.0991, 0.7528], ["O", 0.4395, 0.9659, 0.6032], ["O", 0.131, 0.7165, 0.7674], ["Al", 0.029, 0.3792, 0.7573], ["Al", 0.3918, 0.3686, 0.6172], ["O", 0.8196, 0.6025, 0.6708], ["O", 0.4749, 0.0004, 0.7932], ["Al", 0.1819, 0.7589, 0.8174], ["O", 0.5927, 0.5533, 0.709], ["O", 0.7144, 0.0979, 0.8732], ["Al", 0.7392, 0.6802, 0.6276], ["O", 0.6608, 0.1334, 0.5615], ["O", 0.1937, 0.6996, 0.4859], ["Al", 0.7984, 0.2087, 0.5874], ["Al", 0.3506, 0.1966, 0.855], ["Al", 0.4015, 0.918, 0.8417], ["O", 0.8151, 0.2925, 0.8816], ["O", 0.0962, 0.8734, 0.841], ["Al", 0.5199, 0.3879, 0.5229], ["O", 0.7735, 0.8063, 0.594], ["O", 0.6823, 0.6706, 0.8634], ["O", 0.0135, 0.8171, 0.9515], ["O", 0.3257, 0.1514, 0.7294], ["Al", 0.2038, 0.4392, 0.6805], ["Al", 0.6509, 0.2569, 0.8728], ["O", 0.0534, 0.0201, 0.7212], ["O", 0.6914, 0.9397, 0.8154], ["Al", 0.1099, 0.3072, 0.8707]]}, "definitions": "The barrier for holes is the channel's valence edge less the insulator's, and that for electrons is the insulator's conduction edge less the channel's. By our own rule, the glass's valence edge passes over one filled level for every 20 anions, which in oxides usually puts it 0.2 to 0.7 eV under the highest, and with nitrogen can put it further. Its conduction edge passes over up to as many empty levels that are spread over fewer than ten atoms.", "run_times": ["r²SCAN and HSE06 on the channel's crystal in our DFT code (8 atoms): 26 s on 16 vCPUs (Intel Xeon).", "melt, quench and vibrations of the glass with PET-MAD, 6 runs (120 atoms): 2,425 to 4,408 s each on 4 vCPUs (AMD EPYC).", "r²SCAN relaxation of the glass in our DFT code, 6 runs (120 atoms): 76 to 588 s each on 16 vCPUs (AMD EPYC, Intel Xeon).", "levels of the glass in our DFT code, once with HSE06 and twice with dielectric-dependent PBE0, 6 runs (120 atoms): 117 to 457 s each on 16 vCPUs (AMD EPYC, Intel Xeon).", "melt and quench of the insulator on the channel with PET-MAD, 10 runs (234 atoms): 1,118 to 1,549 s each on 16 vCPUs (AMD EPYC).", "r²SCAN relaxation of the stack in our DFT code, 10 runs (234 atoms): 147 to 346 s each on 16 vCPUs (Intel Xeon)."]}